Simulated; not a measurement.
{"formula": "BaIrIn2", "space_group": "Cmcm", "property": "phonon spectrum", "method": {"name": "harmonic phonons by finite displacements in r²SCAN", "program": "The DFT code for the forces and phonopy 4.13 for the interpolation, with our own scripts for the force constants and sums", "known_error": "In our tests on crystals that r²SCAN makes metals without moments, the entropy at 298 K was typically 2% from the measured one and at worst 13% too low (13 crystals), the highest optical frequency at Γ, without any longitudinal shift, typically 4% and at worst 14% (14), and the zone's boundary wasn't tested."}, "notes": ["The force constants are from frozen waves at 14 distinct wavevectors, on a superlattice that is at least 16 Å across.", "The electrons are smeared by 0.15 eV, which weakens any anomaly that comes from the Fermi surface.", "The sums over the modes are given whether or not the crystal survives to each temperature, and leave out anharmonicity, thermal expansion and the electrons' part.", "The k-points can move a metal's low modes far: in our tests a denser mesh raised one by half in one metal, and made a large imaginary one real in another.", "An instability that the Fermi surface causes between the calculated wavevectors could be missed, as could a weak one to a uniform strain.", "The Debye temperature is that of a Debye spectrum with the same mean frequency, and can lie far from the usual one, which rests on the sound waves.", "The dispersion's lines are in the reciprocal axes of the conventional cell, and run from Γ up to the wave that doubles the primitive cell. A point with * is interpolated, which is least sure for the lowest branches, and can make a real mode imaginary.", "Wavevectors q are in the reciprocal axes of the conventional cell. After ≡ comes the shortest equivalent one.", "The values leave out spin–orbit coupling."], "structure": {"cell": {"a": 4.476, "b": 11.678, "c": 8.054}, "sites": [["Ba", "4c", 0, 0.0513, 0.25], ["Ir", "4c", 0, 0.7816, 0.25], ["In", "8f", 0, 0.3327, 0.0559]], "relaxed_in": "r²SCAN", "starting_structure": "a measured one from the Crystallography Open Database"}, "values": {"has_imaginary_modes": false, "highest_frequency_cm-1": 161, "optical_frequencies_at_gamma_cm-1": [60, 66, 69, 75, 76, 82, 83, 85, 88, 91, 102, 111, 111, 118, 132, 140, 140, 140, 148, 149, 152], "frequencies_at_zone_boundary_cm-1": {"q = (0, 0, 1/2)": [36, 36, 49, 49, 65, 65, 69, 69, 79, 79, 84, 84, 96, 96, 117, 117, 122, 122, 126, 126, 151, 151, 155, 155], "q = (1, 0, 0) ≡ (0, 1, 0)": [40, 42, 47, 51, 57, 60, 66, 69, 77, 82, 88, 91, 101, 103, 105, 108, 108, 133, 139, 139, 141, 148, 154, 158], "q = (1/2, 1/2, 0)": [45, 60, 60, 63, 64, 72, 74, 77, 77, 80, 81, 86, 97, 98, 102, 106, 108, 115, 137, 144, 150, 151, 159, 160], "q = (1, 0, 1/2) ≡ (0, 1, 1/2)": [47, 47, 56, 56, 60, 60, 65, 65, 83, 83, 91, 91, 92, 92, 112, 112, 121, 121, 121, 121, 151, 151, 158, 158], "q = (1/2, 1/2, 1/2)": [56, 56, 61, 61, 65, 65, 71, 71, 80, 80, 91, 91, 94, 94, 106, 106, 118, 118, 137, 137, 148, 148, 161, 161]}, "dispersion_cm-1": {"(ζ, 0, 0)": {"ζ = 0": [0, 0, 0, 60, 66, 69, 75, 76, 82, 83, 85, 88, 91, 102, 111, 111, 118, 132, 140, 140, 140, 148, 149, 152], "ζ = 1/4*": [32, 43, 56, 62, 63, 69, 70, 71, 74, 82, 83, 87, 90, 101, 104, 106, 121, 125, 130, 142, 149, 150, 155, 156], "ζ = 1/2": [43, 60, 60, 64, 65, 66, 74, 78, 80, 81, 86, 89, 90, 96, 101, 108, 110, 115, 137, 144, 150, 151, 157, 161], "ζ = 3/4*": [43, 55, 59, 61, 62, 63, 63, 77, 79, 85, 89, 90, 91, 95, 100, 101, 111, 130, 135, 142, 149, 150, 155, 158], "ζ = 1": [40, 42, 47, 51, 57, 60, 66, 69, 77, 82, 88, 91, 101, 103, 105, 108, 108, 133, 139, 139, 141, 148, 154, 158]}, "(0, ζ, 0)": {"ζ = 0": [0, 0, 0, 60, 66, 69, 75, 76, 82, 83, 85, 88, 91, 102, 111, 111, 118, 132, 140, 140, 140, 148, 149, 152], "ζ = 1/4*": [13, 13, 18, 59, 66, 66, 72, 78, 79, 83, 87, 90, 95, 102, 110, 111, 117, 132, 140, 140, 141, 147, 151, 152], "ζ = 1/2": [24, 25, 35, 57, 60, 67, 70, 71, 80, 82, 87, 96, 100, 103, 106, 110, 114, 132, 140, 140, 141, 147, 153, 154], "ζ = 3/4*": [34, 35, 50, 53, 53, 64, 67, 68, 79, 81, 88, 95, 102, 103, 104, 109, 110, 132, 139, 139, 141, 147, 154, 157], "ζ = 1": [40, 42, 47, 51, 57, 60, 66, 69, 77, 82, 88, 91, 101, 103, 105, 108, 108, 133, 139, 139, 141, 148, 154, 158]}, "(0, 0, ζ)": {"ζ = 0": [0, 0, 0, 60, 66, 69, 75, 76, 82, 83, 85, 88, 91, 102, 111, 111, 118, 132, 140, 140, 140, 148, 149, 152], "ζ = 1/8*": [9, 13, 17, 61, 61, 73, 74, 75, 82, 84, 85, 88, 89, 104, 110, 111, 118, 130, 136, 138, 144, 149, 151, 152], "ζ = 1/4*": [19, 26, 33, 54, 63, 67, 73, 75, 82, 83, 85, 86, 88, 107, 110, 112, 119, 128, 132, 132, 147, 151, 152, 153], "ζ = 3/8*": [28, 38, 43, 53, 58, 66, 72, 76, 77, 81, 84, 85, 91, 102, 114, 116, 119, 126, 127, 128, 149, 151, 154, 155], "ζ = 1/2": [36, 36, 49, 49, 65, 65, 69, 69, 79, 79, 84, 84, 96, 96, 117, 117, 122, 122, 126, 126, 151, 151, 155, 155]}}, "density_of_states": {"bin_width_cm-1": 10, "percent_of_modes": [0, 0, 1, 2, 5, 7, 11, 11, 11, 9, 9, 6, 4, 6, 6, 11, 1]}, "mean_frequency_cm-1": 97, "mean_frequency_by_element_cm-1": {"Ba": 82, "Ir": 87, "In": 110}, "debye_temperature_of_the_mean_frequency_K": 186, "widest_gap_cm-1": 0, "zero_point_energy_meV_per_atom": 18.1, "vibrational_free_energy_meV_per_atom": {"50 K": 17, "100 K": 9, "200 K": -21, "298 K": -64, "600 K": -238, "1000 K": -529}, "vibrational_entropy_J_per_K_mol_atoms": {"50 K": 8.3, "100 K": 20.7, "200 K": 36.4, "298 K": 46.1, "600 K": 63.3, "1000 K": 76.0}, "isochoric_heat_capacity_J_per_K_mol_atoms": {"50 K": 13.8, "100 K": 21.0, "200 K": 23.8, "298 K": 24.4, "600 K": 24.8, "1000 K": 24.9}, "isochoric_specific_heat_at_298_K_J_per_g_K": 0.175, "mean_on_site_force_constant_N_per_m": {"Ba": 59, "Ir": 99, "In": 91}, "rms_displacement_along_one_axis_at_298_K_Å": {"Ba": 0.109, "Ir": 0.096, "In": 0.101}, "rms_displacement_along_one_axis_at_0_K_Å": {"Ba": 0.041, "Ir": 0.035, "In": 0.04}, "rms_displacement_by_axis_at_298_K_Å": {"Ba": {"a": 0.116, "b": 0.102, "c": 0.109}, "Ir": {"a": 0.093, "b": 0.103, "c": 0.091}, "In": {"a": 0.092, "b": 0.115, "c": 0.093}}}, "ground_state": {"method": "r²SCAN", "program": "dft", "energy_above_hull_meV_per_atom": 0, "magnetic_order": "none"}, "notes_on_the_results": {"notes": ["The zone's boundary is listed only where a wave doubles the cell. The softest mode there has 42% of its kinetic energy on In, 36% on Ir and 23% on Ba, and moves the atoms mostly along b.", "The spectrum has no gap wider than 6 cm⁻¹."]}, "run_times": {"this_property": ["r²SCAN single point, 75 runs: from 20 s (8 atoms, 512 k-points) to 2.6 min (32 atoms, 128 k-points) on 16 vCPUs, summing to 1.8 h.", "phonopy, phonon spectrum and thermal properties from given force constants (8 atoms): 1 s on 4 vCPUs (AMD EPYC).", "phonopy, phonon density of states from given force constants (8 atoms): 2 s on 4 vCPUs (AMD EPYC).", "phonopy, phonon dispersion from given force constants (8 atoms): 2 s on 4 vCPUs (AMD EPYC).", "Together these used 29 vCPU-hours."]}}